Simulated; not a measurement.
{"step": "NH3* → NH2* + H*", "covered_by": "CO*, 10 in the cell, or 9.0 a nm²", "face": "Mo(321)", "about": "Part of a network of reactions for the thermal atomic layer deposition of Mo on itself. The slab was cut from the crystal at rev-vdW-DF2's lattice (a = 3.149 Å), and is 8.2 Å thick, with its lowest 45% of atoms held. It has narrow (110) terraces, between close-packed steps. In rev-vdW-DF2's tests of this slab with Cl, CO and an adatom, a finer k-mesh than the energies' moved an energy of adsorption by up to 0.02 eV (0.9%), a wider cell (where the site was the same) by 0.010 eV (0.5%), and more held layers by 0.007 eV (0.4%), where the percentages are of those energies' mean size.", "method": "Plane-wave PAW DFT in our DFT code. rev-vdW-DF2 made the structures and vibrations, from starts that learned potentials proposed, and r²SCAN+rVV10, optB88-vdW and RPBE are single points on those structures. optB88-vdW is close kin to rev-vdW-DF2, so their agreement shows little. RPBE has no dispersion, so it binds large fragments too weakly, to the slab and to each other. A star marks what is adsorbed. Energies are electronic, with no zero-point energy unless they say so. PET-MAD ran with D3 dispersion. The slab is Mo66, with its lowest 30 atoms held, in a cell of 1.11 nm² by 25 Å, with a dipole correction. Its k-mesh is 2×2 shifted for structures and 3×3 for energies, which are extrapolated from a Gaussian smearing of 0.2 eV. Each energy had a search for lower electronic states. rev-vdW-DF2's also tested for a magnet, and the other methods have spin only where it found one. In a bond or a structure the slab's atoms are marked (s) and the layer's (l), and z is from the slab's highest atom under the layer alone. Atoms count as bonded within 1.22 times the sum of their covalent radii plus 0.1 Å, and hollows of different stacking aren't told apart. Wavenumbers are with the slab held still, so by the reduced mass the stretch of a bond to one of its atoms is too low, by up to about half where that atom is much the lighter. The layer is held still too, so the stretch of a heavy atom's bond to one of its light atoms can be several times too low. The layer's copies are spectators, and whatever the equation names is added to them. Every structure has that same count, which stay whole on the slab but are arranged anew, and its energy is taken against the layer alone, as its own search arranged it, which needn't be the lowest way. What is added can squeeze the spectators into the rest of a small cell, which can cost more than on a wide face at this coverage. Only a metal atom that is added, bare or in a complex, may bond to spectators, and not if one of its ligands is their like. Any other bond to one counts as another species, and so as another step. Whether such a layer would form, or last at a process's temperature, isn't tested here. Each reactant and product is at its lowest found, in a cell of its own with the whole layer.", "the_layer_alone_in_rev-vdW-DF2": {"copies_by_their_bonds": {"C to 4 Mo; O to 1 Mo": 3, "C to 3 Mo; O to 2 Mo": 2, "C to 1 Mo": 2, "C to 2 Mo; O to 1 Mo": 1, "C to 3 Mo": 1, "C to 3 Mo; O to 1 Mo": 1}}, "search": "The learned potential PET-MAD began 18 scans and 40 guesses with the bonds half made, tried tops in 112 further arrangements of the spectators, and refined the lowest. DFT tried 3 of its lowest paths, and a lower one may exist. Moves between sites, of the spectators too, are taken to be faster than the step.", "known_errors": ["Against 15 barriers of small molecules on Ru, Rh, Ir and NiAl, derived from measurements (three are those of functionals that match molecular beams, one of them RPBE), the mean absolute error was 0.41 eV (46% of the mean size) in rev-vdW-DF2, 0.50 (55%) in r²SCAN+rVV10, 0.35 (39%) in optB88-vdW and 0.16 (18%) in RPBE. On average rev-vdW-DF2 put the 7 from the gas 0.56 eV (77%) too low, the 5 splittings on the surface 0.29 eV (31%) too low and the 3 recombinations 0.28 eV (22%) too high. In rev-vdW-DF2, 29 differences between them of over 0.2 eV (0.87 on average) were 58% off, and 86% had the right sign. So rev-vdW-DF2 missed our pass mark (0.2 eV and 25%, with differences under 50% off and 85% right in sign). RPBE met it. Trends between faces are barely tested. No measured case had a halogen, a precursor or a large ligand, or was on Mo or a silicide.", "That check is of clean faces. Among spectators only two values were checked, water's binding among O on Ru and CO's barrier to burning among O on Rh (with 0.44 of a layer, against the measured 0.5), and the mean absolute error was 0.18 eV (20% of the mean size) in rev-vdW-DF2, 0.33 (37%) in r²SCAN+rVV10, 0.18 (21%) in optB88-vdW and 0.27 (30%) in RPBE. These are too few for a pass.", "A lower arrangement may exist. A fragment that is no step's reactant has seldom had such a start.", "Of 161 random states and tops on covered faces, a search twice as long from another seed found one lower by over 0.1 eV for 29 (18%), by 1.12 eV at most, and only a higher one for 25. It found one for 1 of the 2 that had none.", "In 14 random cases with no spin in the narrower cells, VASP's r²SCAN+rVV10 gave the saddles' heights over their two ends within 0.008 eV of this program's on average (1.0% of their mean size), and 0.04 eV at worst."], "outcome": "The top is a saddle that was converged on DFT's forces, with a negative curvature along its mode. DFT relaxations from its two sides gave the structures before and after it. Those could stop at 0.05 eV/Å, so either may be a shelf and no true minimum.", "top_above_the_reactants_eV": {"covered": {"rev-vdW-DF2": 1.23, "r²SCAN+rVV10": 1.25, "optB88-vdW": 1.24, "RPBE": 1.33, "range": "0.10 eV, 8% of their mean size (0.02 eV without RPBE)"}, "clean": {"rev-vdW-DF2": 0.65, "r²SCAN+rVV10": 0.62, "optB88-vdW": 0.68, "RPBE": 0.74}}, "top_above_the_free_molecule_eV": {"covered": {"r²SCAN+rVV10": -0.29, "optB88-vdW": -0.11, "RPBE": 0.9, "signs": "differ, but only by RPBE's"}, "clean": {"rev-vdW-DF2": -0.54, "r²SCAN+rVV10": -0.67, "optB88-vdW": -0.51, "RPBE": -0.02}}, "top_above_the_products_eV": {"covered": {"rev-vdW-DF2": 1.22, "r²SCAN+rVV10": 1.28, "optB88-vdW": 1.36, "RPBE": 1.7, "range": "0.48 eV, 35% of their mean size (0.14 eV without RPBE)"}, "clean": {"rev-vdW-DF2": 1.95, "r²SCAN+rVV10": 2.09, "optB88-vdW": 1.99, "RPBE": 1.98}}, "reaction_energy_eV": {"covered": {"rev-vdW-DF2": 0.0, "r²SCAN+rVV10": -0.04, "optB88-vdW": -0.12, "RPBE": -0.37, "range": "0.37 eV, 279% of their mean size (0.12 eV without RPBE)", "signs": "too near zero to tell"}, "clean": {"rev-vdW-DF2": -1.3, "r²SCAN+rVV10": -1.47, "optB88-vdW": -1.31, "RPBE": -1.24}}, "rise_of_the_top_from_the_clean_face_eV": {"r²SCAN+rVV10": 0.38, "optB88-vdW": 0.4, "RPBE": 0.92, "signs": "agree"}, "rates": {"about": "By transition-state theory, at kT/h over the highest in free energy of the top and the two sides, with no tunnelling, diffusion or count of equivalent paths. Where two fragments meet, a constant is per site, and is to be multiplied by both coverages. The adsorbate's atoms vibrate harmonically on a rigid slab, with imaginary modes and those under 50 cm⁻¹ raised to that, which understates the entropy of what is loosely bound. They leave out the layer's own vibrations and the entropy of its arrangements.", "°C": [200, 300, 400], "forward": {"rev-vdW-DF2_zero_point_change_to_the_top_eV": -0.16, "rev-vdW-DF2_prefactor_over_the_top_at_300_°C_per_s": "2.2e+12", "log10_rate_constant_per_s": {"rev-vdW-DF2": [1.0, 3.0, 4.4], "r²SCAN+rVV10": [0.8, 2.8, 4.2], "optB88-vdW": [0.8, 2.8, 4.3], "RPBE": [-0.1, 2.1, 3.6], "range": [1.1, 0.9, 0.8], "range_without_RPBE": [0.2, 0.2, 0.2]}}, "backward": {"rev-vdW-DF2_zero_point_change_to_the_top_eV": -0.03, "rev-vdW-DF2_prefactor_over_the_top_at_300_°C_per_s": "1.3e+13", "log10_rate_constant_per_s": {"rev-vdW-DF2": [0.4, 2.7, 4.3], "r²SCAN+rVV10": [-0.2, 2.1, 3.8], "optB88-vdW": [-1.1, 1.4, 3.2], "RPBE": [-4.7, -1.5, 0.7], "range": [5.1, 4.2, 3.6], "range_without_RPBE": [1.5, 1.3, 1.1]}}, "from_the_gas": {"about": "Of an ideal gas that is trapped at every collision, and then either leaves or takes this step, on 15 sites a nm². It assumes a free way to where the path begins, which may be a ready hole in the layer, so the real chance may be orders of magnitude lower.", "collisions_per_site_and_s_at_10_Pa": [20000.0, 18000.0, 16000.0], "log10_chance_per_collision_if_the_way_in_is_free": {"rev-vdW-DF2": [-0.8, -1.2, -1.5], "r²SCAN+rVV10": [-0.4, -0.9, -1.2], "optB88-vdW": [-2.2, -2.4, -2.5], "RPBE": [-12.9, -11.3, -10.1], "range": [12.5, 10.4, 8.9], "range_without_RPBE": [1.8, 1.5, 1.3]}}}, "in_rev-vdW-DF2": {"apart": {"NH3*": "N to 1 Mo", "H*": "H to 3 Mo", "NH2*": "N to 2 Mo"}, "along_the_path": {"before": {"eV_against_the_top_on_the_structures_mesh": -1.23, "parting_N1–H4_Å": 1.03, "bonded": "N to 1 Mo"}, "top": {"eV_against_the_top_on_the_structures_mesh": 0.0, "parting_N1–H4_Å": 1.43, "bonded": "N to 2 Mo; H to 1 Mo"}, "after": {"eV_against_the_top_on_the_structures_mesh": -1.19, "parting_N1–H4_Å": 2.53, "bonded": "N to 2 Mo; H to 2 Mo"}}, "at_the_top": {"bonds_to_the_slab_Å": {"N1–Mo(s)": [2.21, 2.23], "H4–Mo(s)": [1.82]}, "own_bonds_Å": {"N1–H2": 1.03, "N1–H3": 1.03}, "bader_charge_e": -0.14, "bader_charges_e": {"N1": -1.04, "H2": 0.41, "H3": 0.42, "H4": 0.07}, "work_function_eV": {"the_layer_alone": 5.98, "with_it": 5.41}, "wavenumbers_cm-1": "1274i 244 303 479 521 717 968 1070 1509 1636 3291 3376", "to_the_nearest_spectators_Å": ["H2–O(l) 2.16", "N1–O(l) 2.60", "H4–O(l) 2.70"], "structure_Å": "N1 0.00 0.00 1.63; H2 -0.55 -0.57 2.29; H3 0.66 0.59 2.16; H4 -0.94 1.05 1.41; Mo(s) 1.16 -1.10 0.09; Mo(s) -0.72 0.67 -0.35; O(l) -2.40 -1.67 2.05; O(l) 2.54 0.19 1.09; O(l) -3.59 1.39 1.85"}}, "doubts": ["The barrier to getting through the layer from the gas has no estimate here, and may be what limits this step."], "run_times": ["a search for a fragment's layers with the learned potential PET-MAD (110 atoms): 4,876 s on 16 vCPUs (AMD EPYC).", "anneals by molecular dynamics, and relaxations with a learned potential, and not DFT (86 atoms): 76 s on one shared H100.", "relaxations with a learned potential, and not DFT (86 atoms): 1 s on one shared H100.", "rev-vdW-DF2 relaxation of a slab in our DFT code, 5 runs (86 atoms): 159 to 417 s each on 16 vCPUs (AMD EPYC, Intel Xeon).", "rev-vdW-DF2 single point on a slab in our DFT code, with a search for lower electronic states, 3 runs (86 to 90 atoms): 34 to 828 s each on 16 vCPUs (AMD EPYC, Intel Xeon).", "a search for a fragment's poses with the learned potential PET-MAD (70 atoms): 137 s on 16 vCPUs (AMD EPYC).", "a search for a step's saddles with the learned potential PET-MAD, 2 runs (70 to 90 atoms): 1,187 to 1,190 s each on 16 vCPUs (AMD EPYC).", "a search for a fragment's poses among spectators with the learned potential PET-MAD (90 atoms): 659 s on 16 vCPUs (AMD EPYC).", "rev-vdW-DF2 search for a saddle and its ends in our DFT code, with the learned potential PET-MAD choosing the steps (90 atoms): 1,636 s on 16 vCPUs (Intel Xeon).", "r²SCAN+rVV10 single point on a slab in our DFT code, with a search for lower electronic states, 2 runs (86 to 90 atoms): 206 to 269 s each on 16 vCPUs (AMD EPYC).", "optB88-vdW single point on a slab in our DFT code, with a search for lower electronic states, 2 runs (86 to 90 atoms): 79 to 91 s each on 16 vCPUs (AMD EPYC).", "RPBE single point on a slab in our DFT code, with a search for lower electronic states, 2 runs (86 to 90 atoms): 53 to 72 s each on 16 vCPUs (AMD EPYC).", "rev-vdW-DF2 force constants of an adsorbate by finite differences in our DFT code (90 atoms): 484 s on 16 vCPUs (Intel Xeon)."]}